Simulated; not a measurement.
{"formula": "PaH3", "space_group": "Pm-3n", "property": "orbital make-up of the electronic states", "method": {"name": "r²SCAN, with Löwdin's projections of the states", "program": "our DFT code", "known_error": "In our tests on 61 crystals, our DFT code and VASP agreed within 0.05 eV on a centre and 1 point on a share nine times in ten, but another choice of orbitals often changes a share by 10 to 60% of itself, and typically moves a centre by 0.1 eV, or by 0.3 for an early metal's d and 0.7 for a metal's p."}, "notes": ["Our DFT code projects the states on free atoms' orbitals, made orthogonal by Löwdin's method, and our own script averages over energy, so counts and shares are approximate.", "A shell's centre is the mean energy of the middle 80% of its filled states, over all its element's atoms, and its marks are the means around their 10% and 90% points. Its count includes its share of the bonds, so a formally empty shell has one too.", "Energies are from the Fermi level, and states are counted down to −12 eV, or −17 for Pa 6d. A shell may have gaps between its marks, so its centre is a mean and needn't be a level. Weight in a distant band can pull a mark far out, and the centre too.", "In reality the 5f states of Pa are much changed by spin–orbit coupling and by correlation, which are left out, so their figures are only a rough guide.", "Densities of states are of both spins, and are converged to about 5%, except beside narrow peaks and in dips. Those at the Fermi level are averaged over about 0.1 eV, so beside a steep edge they take in its tail.", "The rest of the states lies in shells that aren't named, such as most elements' outer s, or in no orbital, as between the atoms. Most metals' empty p shells aren't projected on, so their neighbours' counts and shares take in part of that weight.", "The d shell of Pa is wide enough to take in part of the neighbours' states, so its weight in the filled states and at the Fermi level can be too high.", "The remaining notes are on the crystal's structure and ground state.", "Few compounds of Pa have been made, so a missing competing phase is likelier than usual.", "A partly filled 5f shell has several states in r²SCAN, and a calculation can end in one that is up to 0.1 eV per atom above the lowest, with another gap and another ranking of the magnetic orders. In our tests, r²SCAN's volumes for metals with moments on uranium, plutonium or americium ran from 6% too small to 15% too large.", "The ground state's moments on protactinium are the spins alone, without the orbital moments that spin–orbit coupling brings. The real moments on protactinium, and their order, may be quite different, and in many such metals they vanish.", "DFT can miss strong correlation in the 5f bands of protactinium, so the real states at the Fermi level may be quite different.", "r²SCAN can give a metal moments that are too large, or that the real one lacks, and can choose the wrong order."], "caution": "The crystal's structure or ground state is in some doubt; see the notes after the results.", "values": {"filled_shells": {"Pa 6d": {"electrons_per_atom": 2.6, "centre_eV": -4.6, "lower_mark_eV": -6.9, "upper_mark_eV": -0.6}, "Pa 5f": {"electrons_per_atom": 1.8, "centre_eV": -1.21, "lower_mark_eV": -4.7, "upper_mark_eV": -0.1}, "H 1s": {"electrons_per_atom": 1.0, "centre_eV": -5.22, "lower_mark_eV": -7.2, "upper_mark_eV": -3.9}}, "states_at_the_fermi_level_per_eV_per_atom": 0.78, "mean_states_per_eV_per_atom_in_ranges_from_the_fermi_level": {"−1.5 to 0 eV": 0.33, "−0.3 to 0 eV": 0.62, "0 to 0.3 eV": 0.78, "0 to 1.5 eV": 1.14}, "shares_at_the_fermi_level_percent": {"Pa 5f": 80, "Pa 6d": 17, "H 1s": 1, "the rest": 1}, "states_at_the_fermi_level_per_eV_per_atom_of_its_element": {"Pa 6d": 0.54, "Pa 5f": 2.48, "H 1s": 0.013}}, "structure": {"cell": {"a": 6.711}, "sites": [["Pa", "2a", 0, 0, 0], ["Pa", "6c", 0.25, 0, 0.5], ["H", "24k", 0, 0.1544, 0.303]], "relaxed_in": "r²SCAN", "starting_structure": "a calculated one from the Materials Project"}, "ground_state": {"method": "r²SCAN", "program": "our DFT code", "energy_above_hull_meV_per_atom": 0, "magnetic_order": "ferromagnetic"}, "notes_on_the_results": {"notes": ["Within 1.5 eV of the Fermi level the density of states, per eV and atom and averaged over about 0.1 eV, is highest (2.02) at +1.40 eV. Within 1.5 eV of the Fermi level it is lowest (0.031) at the lower end of that range.", "The remaining notes are on the crystal's structure and ground state.", "Only estimates put some other structures of this formula higher, so one may still be lower. They rest partly on a stored DFT result in our DFT code's r²SCAN, and partly on a structure that a learned potential relaxed, and DFT didn't."]}, "run_times": {"this_property": ["Our DFT code, r²SCAN single point with density of states (32 atoms, 6×6×6 k-mesh, 10×10×10 k-mesh for the density of states, spin-polarised): 46 s on 16 vCPUs (AMD EPYC)."]}}